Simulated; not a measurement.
{"formula": "Sr8Ca2Ag", "space_group": "Immm", "property": "Bader charges", "method": {"name": "r²SCAN, with Bader's analysis of the density", "program": "our DFT code", "known_error": "In our tests on over 100 crystals, our DFT code's and VASP's mean charges of an element differed by 0.01 e in the median, and by about 0.3 e at most, in perchlorates, where our DFT code's match a calculation with all the electrons."}, "notes": ["Sites are numbered by element in the order of the structure's list, and are given only where an element's atoms differ by 0.05 e or more.", "A Bader charge is not an oxidation state: in a salt it's usually smaller, and in an alloy it also counts how the atoms share the space.", "Our own script averages the atoms' charges, and gives any maximum of the density on a bond between two like atoms of a non-metal or metalloid to those atoms."], "caution": "Some of these results are doubtful; see the notes after them.", "structure": {"cell": {"a": 6.66, "b": 8.255, "c": 19.759}, "sites": [["Sr", "4g", 0, 0.2413, 0], ["Sr", "4i", 0, 0, 0.1931], ["Sr", "8l", 0, 0.2466, 0.3803], ["Ca", "4j", 0.5, 0, 0.31], ["Ag", "2b", 0, 0.5, 0.5]], "relaxed_in": "r²SCAN", "starting_structure": "a calculated one from the Alexandria database"}, "values": {"mean_charges_e": null}, "ground_state": {"method": "r²SCAN", "program": "our DFT code", "energy_above_hull_meV_per_atom": 54, "magnetic_order": "ferromagnetic", "kind_of_order_is_decided_in_this_method": false}, "notes_on_the_results": {"notes": ["A run for this analysis departs from the ground state's: a moment differs by 1.98 μB. So one of the two isn't converged, or they are in different states. For that reason its figures, which follow, don't count as the crystal's values.", "Bader charges, in e, as each element's mean: Sr +0.72, Ca −1.25 and Ag −2.52.", "The density has maxima away from the nuclei, whose 0.73 electrons per formula unit belong to no atom.", "Where an element's atoms differ, their charges by site are: Sr1 +0.80, Sr2 +0.58 and Sr3 +0.75.", "The atoms' regions have mean volumes, in Å³, of: Sr 38.5, Ca 75.8 and Ag 67.9. They leave out 3% of the cell, where the density is under 0.001 electrons per bohr³ or belongs to no atom.", "The remaining notes are on the crystal's structure and ground state.", "The crystal's relaxation began in space group C2/m with 11 atoms in the primitive cell, and ended within 0.03 Å of the higher symmetry of space group Immm.", "The magnetic order is undecided, since a rougher run with opposed spins, which are slight within the atomic spheres, ended near or below parallel spins and wasn't followed up. DFT often gives a metal weak moments that the real one lacks, so this one's may not be real."]}, "run_times": {"this_property": ["Our DFT code, r²SCAN single point with Bader charges (11 atoms, 200 k-points, spin-polarised): 9.8 min on 16 vCPUs (AMD EPYC)."]}}